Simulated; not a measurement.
{"material": "PbBi₂Te₄ on SnSe₂", "family": "stacked monolayers of unlike semiconductors", "design": {"first": "SnSe2", "second": "PbBi2Te4"}, "what": "The band offsets of one monolayer on another. The barrier for an electron is the second sheet's conduction edge less the first's, and for a hole the first's valence edge less the second's. Where a sheet's two faces are of different elements, the one named last faces the other sheet. A polar sheet's free structure may be given either way up. No sheet's stability was tested. Structures are Cartesian, in Å.", "method": "The programs are VASP 6.6.1 (our patched build r9) and our DFT code, both without spin polarisation. Each free sheet is relaxed in r²SCAN+rVV10 in VASP, within its structure type, after a rough relaxation in PBEsol. Its band edges against the vacuum are from HSE06 in VASP, plus a shift by spin–orbit coupling. Its r²SCAN edges, which are given for comparison, are also VASP's, without the coupling. For SnSe₂, the spin–orbit shift is from r²SCAN in VASP. For PbBi₂Te₄, the spin–orbit shift is the difference between HSE06's bands with and without the coupling, in our DFT code. That sheet's bands are then interpolated onto a finer k-mesh, with the help of r²SCAN's bands with the coupling, also from our DFT code. A slightly strained common cell gives the spacing, the binding and the dipole that joining makes, which is added to the offsets. The stack is relaxed in r²SCAN+rVV10 in VASP, with no dipole correction. Its binding and dipole are from single points in r²SCAN+rVV10 in our DFT code, with a dipole correction and without spin–orbit coupling. The common cell stands for a twisted or incommensurate stack, on which the spacing and binding depend. The sheets' mixing of states and screening of each other are left out, as are excitons, and an alloy is one ordered cell. The check against measurements used only VASP, with spin–orbit shifts from r²SCAN, so the steps in our DFT code are untested against measurement.", "check_against_measurements": {"summary": "No barrier for electrons was scored against a measurement in this family. Five between dichalcogenides of Mo, W or Pt were missed by 0.07 eV on average (Baranowski 2017, Li 2021, Catanzaro 2023, Zhao 2024, Zhang 2025). The one that was found for another sheet, from MoS₂ into BN, is converted from two measurements for holes that disagree (Xing 2020, Huberich 2026), and the calculation is 1.3 eV under their mean. The barrier for holes failed its check, mostly through doubtful measurements that it missed by up to 2.8 eV, as from WSe₂ into SnS₂ (Zribi 2019). It was 0.4 to 0.5 eV too small into BN from three dichalcogenides (Ulstrup 2019, Sushko 2020, Magorrian 2022), and 0.4 too large from MoSe₂ into PbI₂ (Xiao 2020). From WS₂ into GaS it is 0.97 eV, against 0.58 for stoichiometric GaS and 0.92 for a sulphur-poor film (Lu 2021). The least change below is a guess from those misses. No binding energy was checked.", "properties": {"barrier for electrons": {"bar": "unchecked", "least_change_taken_as_resolved": "0.6 eV"}}, "failed": {"barrier for holes": "an error in a change of 1.12 eV, against a bar of 0.35 and 1.07 for predicting no change, mostly through three doubtful measurements among nine"}}, "caution": "Some of these results are doubtful; see the notes after them.", "first": {"name": "SnSe2", "formula": "SnSe2", "structure_type": "octahedra, like CdI₂", "edges_against_the_facing_vacuum_eV": {"r2SCAN": {"valence": -6.34, "conduction": -5.214}, "HSE06": {"valence": -6.574, "conduction": -5.08}, "HSE06_with_spin_orbit_shift": {"valence": -6.52, "conduction": -5.068}}, "edges_in_this_cell's_zone": ["Γ", "M"], "gap_eV": 1.452, "least_direct_gap_eV": 1.83, "vacuum_rise_from_far_to_facing_side_eV": -0.0, "before_relaxing": {"symbols": ["Se", "Sn", "Se"], "cell": [[3.7037, 0.0, 0.0], [-1.85185, 3.207498, 0.0], [0.0, 0.0, 16.922763]], "positions": [[-0.0, 2.138332, 7.0], [0.0, 0.0, 8.461381], [1.85185, 1.069166, 9.922763]]}, "relaxed": {"symbols": ["Se", "Sn", "Se"], "cell": [[3.819432, 0.0, 0.0], [-1.909716, 3.307725, 0.0], [0.0, 0.0, 17.158352]], "positions": [[-0.0, 2.20515, 7.0], [-0.0, 0.0, 8.579176], [1.909716, 1.102575, 10.158352]]}}, "second": {"name": "PbBi2Te4", "formula": "PbBi2Te4", "structure_type": "seven planes, like GeBi₂Te₄", "edges_against_the_facing_vacuum_eV": {"r2SCAN": {"valence": -5.625, "conduction": -4.274}, "HSE06": {"valence": -5.757, "conduction": -4.276}, "HSE06_with_spin_orbit_shift": {"valence": -5.534, "conduction": -5.085}}, "edges_in_this_cell's_zone": ["0.12 Å⁻¹ from Γ", "Γ"], "gap_eV": 0.449, "least_direct_gap_eV": 0.602, "vacuum_rise_from_far_to_facing_side_eV": 0.0, "before_relaxing": {"symbols": ["Bi", "Te", "Te", "Pb", "Te", "Bi", "Te"], "cell": [[4.467684, -0.0, 0.0], [-2.233842, 3.869128, 0.0], [0.0, 0.0, 25.323528]], "positions": [[0.0, -0.0, 16.65275], [0.0, 2.579418, 14.619537], [2.233842, 1.289709, 18.323528], [2.233842, 1.289709, 12.661764], [0.0, 0.0, 10.703991], [0.0, 2.579418, 8.670778], [2.233842, 1.289709, 7.0]]}, "relaxed": {"symbols": ["Bi", "Te", "Te", "Pb", "Te", "Bi", "Te"], "cell": [[4.429005, 0.0, 0.0], [-2.214503, 3.835631, 0.0], [0.0, 0.0, 25.330709]], "positions": [[2.214503, 3.835631, 16.651741], [0.0, 2.557087, 14.618971], [2.214503, 1.278544, 18.330709], [2.214503, 1.278544, 12.665354], [4.429005, 0.0, 10.711737], [0.0, 2.557087, 8.678968], [2.214503, 1.278544, 7.0]]}}, "alignment": "type I, with both carriers lowest in PbBi₂Te₄", "barriers_from_first_into_second_eV": {"electron": -0.141, "hole": -0.862}, "stack": {"principal_strains": [[0.0021, 0.0021], [-0.0021, -0.0021]], "spacing_A": 3.492, "rigid_binding_meV_per_A2": 13.13, "rise_of_second_sheet_by_the_dipole_eV": -0.124, "before_relaxing": {"symbols": ["Se", "Sn", "Se", "Se", "Sn", "Se", "Se", "Sn", "Se", "Se", "Sn", "Se", "Bi", "Te", "Te", "Pb", "Te", "Bi", "Te", "Bi", "Te", "Te", "Pb", "Te", "Bi", "Te", "Bi", "Te", "Te", "Pb", "Te", "Bi", "Te"], "cell": [[7.65508, 0.0, 0.0], [-3.82754, 6.629494, 0.0], [0.0, 0.0, 31.918061]], "positions": [[-0.0, 2.209831, 7.0], [0.0, 0.0, 8.579176], [1.91377, 1.104916, 10.158352], [-1.91377, 5.524578, 7.0], [-1.91377, 3.314747, 8.579176], [-0.0, 4.419662, 10.158352], [3.82754, 2.209831, 7.0], [3.82754, 0.0, 8.579176], [5.74131, 1.104916, 10.158352], [1.91377, 5.524578, 7.0], [1.91377, 3.314747, 8.579176], [3.82754, 4.419662, 10.158352], [0.309999, 0.17, 15.26632], [1.585846, 2.379831, 17.29909], [-0.965847, 2.379831, 13.587352], [-0.965847, 2.379831, 19.252707], [4.13754, 2.379831, 21.206324], [1.585846, 2.379831, 23.239093], [-0.965847, 2.379831, 24.918061], [0.309999, 4.589662, 15.26632], [5.413386, 0.17, 17.29909], [2.861693, 0.169999, 13.587352], [2.861693, 0.169999, 19.252707], [0.31, 0.17, 21.206324], [5.413386, 0.17, 23.239093], [2.861693, 0.169999, 24.918061], [4.137539, 2.379831, 15.26632], [-2.241694, 4.589662, 17.29909], [2.861693, 4.589662, 13.587352], [2.861693, 4.589662, 19.252707], [0.31, 4.589662, 21.206324], [-2.241694, 4.589662, 23.239093], [2.861693, 4.589662, 24.918061]]}, "relaxed": {"symbols": ["Se", "Sn", "Se", "Se", "Sn", "Se", "Se", "Sn", "Se", "Se", "Sn", "Se", "Bi", "Te", "Te", "Pb", "Te", "Bi", "Te", "Bi", "Te", "Te", "Pb", "Te", "Bi", "Te", "Bi", "Te", "Te", "Pb", "Te", "Bi", "Te"], "cell": [[7.65508, 0.0, 0.0], [-3.82754, 6.629494, 0.0], [0.0, 0.0, 31.990591]], "positions": [[-0.005292, 2.211153, 7.000275], [-0.000105, 0.001107, 8.572641], [1.903328, 1.115277, 10.154339], [-1.910386, 5.528541, 7.0], [-1.913347, 3.31541, 8.575657], [0.002478, 4.421426, 10.165234], [3.826688, 2.208368, 7.000685], [3.829026, -0.000928, 8.577732], [5.735438, 1.094943, 10.1591], [1.916123, 5.520973, 7.000613], [1.911715, 3.3139, 8.574876], [3.843003, 4.417451, 10.146685], [0.308802, 0.170702, 15.332261], [1.587044, 2.377702, 17.36489], [-0.960217, 2.386339, 13.643219], [-0.966037, 2.37952, 19.3197], [4.137666, 2.38003, 21.273935], [1.585197, 2.380661, 23.309485], [-0.965604, 2.380036, 24.99058], [0.310445, 4.589938, 15.331969], [5.414488, 0.172618, 17.364295], [2.869404, 0.160764, 13.647132], [2.861128, 0.170292, 19.319855], [0.310169, 0.169903, 21.275033], [5.413735, 0.169343, 23.309437], [2.861585, 0.169918, 24.990326], [4.138518, 2.378712, 15.335103], [-2.244681, 4.589057, 17.365944], [2.847641, 4.592273, 13.654881], [2.862562, 4.589685, 19.319535], [0.309782, 4.589712, 21.275935], [-2.241294, 4.589513, 23.309233], [2.861469, 4.589574, 24.990591]]}}, "notes_on_the_results": {"warnings": ["One barrier is too near zero for this method to settle the type of alignment."]}, "run_times": ["HSE06 bands of a free sheet in our DFT code, on 12×12 k-points (7 atoms): 84 s on 16 vCPUs (Intel Xeon).", "HSE06 bands of a free sheet with spin–orbit coupling in our DFT code, on 12×12 k-points (7 atoms): 1,118 s on 16 vCPUs (Intel Xeon).", "r²SCAN bands of a free sheet with spin–orbit coupling in our DFT code, on 24×24 k-points (7 atoms): 52 s on 16 vCPUs (Intel Xeon).", "single point in r²SCAN+rVV10, in our DFT code, 3 runs (12 to 33 atoms): 12 to 25 s each on 8 vCPUs (AMD EPYC)."]}